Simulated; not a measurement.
{"formula": "Ta2S", "space_group": "Pbcm", "property": "orbital make-up of the electronic states", "method": {"name": "r²SCAN, with Löwdin's projections of the states", "program": "our DFT code", "known_error": "In our tests on 61 crystals, our DFT code and VASP agreed within 0.05 eV on a centre and 1 point on a share nine times in ten, but another choice of orbitals often changes a share by 10 to 60% of itself, and typically moves a centre by 0.1 eV, or by 0.3 for an early metal's d and 0.7 for a metal's p."}, "notes": ["Our DFT code projects the states on free atoms' orbitals, made orthogonal by Löwdin's method, and our own script averages over energy, so counts and shares are approximate.", "A shell's centre is the mean energy of the middle 80% of its filled states, over all its element's atoms, and its marks are the means around their 10% and 90% points. Its count includes its share of the bonds, so a formally empty shell has one too.", "Energies are from the Fermi level, and states are counted down to −17 eV. A shell may have gaps between its marks, so its centre is a mean and needn't be a level. Weight in a distant band can pull a mark far out, and the centre too.", "Densities of states are of both spins, and are converged to about 5%, except beside narrow peaks and in dips. Those at the Fermi level are averaged over about 0.1 eV, so beside a steep edge they take in its tail.", "The rest of the states lies in shells that aren't named, such as most elements' outer s, or in no orbital, as between the atoms. Most metals' empty p shells aren't projected on, so their neighbours' counts and shares take in part of that weight.", "These states are calculated without spin–orbit coupling, which would split Ta 5d."], "values": {"filled_shells": {"Ta 5d": {"electrons_per_atom": 4.0, "centre_eV": -2.76, "lower_mark_eV": -6.6, "upper_mark_eV": -0.9}, "S 3p": {"electrons_per_atom": 4.4, "centre_eV": -5.44, "lower_mark_eV": -7.4, "upper_mark_eV": -2.4}}, "states_at_the_fermi_level_per_eV_per_atom": 0.33, "mean_states_per_eV_per_atom_in_ranges_from_the_fermi_level": {"−1.5 to 0 eV": 0.5, "−0.3 to 0 eV": 0.31, "0 to 0.3 eV": 0.34, "0 to 1.5 eV": 0.65}, "shares_at_the_fermi_level_percent": {"Ta 5d": 84, "S 3p": 7, "the rest": 9}, "states_at_the_fermi_level_per_eV_per_atom_of_its_element": {"Ta 5d": 0.41, "S 3p": 0.068}}, "structure": {"cell": {"a": 7.386, "b": 5.616, "c": 15.254}, "sites": [["Ta", "4d", 0.0088, 0.1329, 0.25], ["Ta", "4d", 0.3498, 0.8719, 0.25], ["Ta", "8e", 0.0956, 0.6045, 0.5908], ["Ta", "8e", 0.2822, 0.1044, 0.6545], ["S", "4c", 0.1778, 0.25, 0], ["S", "8e", 0.4126, 0.7334, 0.5982]], "relaxed_in": "r²SCAN", "starting_structure": "a measured one from the Crystallography Open Database"}, "ground_state": {"method": "r²SCAN", "program": "our DFT code", "energy_above_hull_meV_per_atom": 27, "magnetic_order": "none"}, "notes_on_the_results": {"notes": ["Within 1.5 eV of the Fermi level the density of states, per eV and atom and averaged over about 0.1 eV, is highest (0.91) at +0.65 eV. Within 1.5 eV of the Fermi level it is lowest (0.31) at −0.75 eV.", "The remaining notes are on the crystal's structure and ground state.", "An estimate puts this formula's other structure higher. It rests on a stored DFT result in our DFT code's r²SCAN+rVV10, shifted by a fit to the scale of our DFT code's r²SCAN. Only the shift depends on a structure that a learned potential relaxed."]}, "run_times": {"this_property": ["Our DFT code, r²SCAN single point with density of states (36 atoms, 105 k-points, 540-point k-mesh for the density of states): 3.9 min on 16 vCPUs (AMD EPYC)."]}}